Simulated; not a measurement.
{"step": "CH3CH2I* → C2H5* + I*", "covered_by": "(MeCp)*, 3 in the cell, or 1.9 a nm²", "abbreviations": {"MeCp": "methylcyclopentadienyl, C6H7"}, "face": "Rh(111)", "about": "Part of a network of reactions for the thermal atomic layer deposition of Rh on itself. The slab was cut from the crystal at rev-vdW-DF2's lattice (a = 3.811 Å), and is 6.6 Å thick, with its lowest 50% of atoms held. In rev-vdW-DF2's tests of this slab with Cl, CO and an adatom, a finer k-mesh than the energies' moved an energy of adsorption by up to 0.01 eV (0.6%), a wider cell (where the site was the same) by 0.04 eV (2.1%), and more held layers by 0.06 eV (3.0%), where the percentages are of those energies' mean size. The clean slab has no moment in rev-vdW-DF2, but r²SCAN+rVV10 has a magnetic state that is 3 meV an atom lower, which isn't used.", "method": "Plane-wave PAW DFT in our DFT code. rev-vdW-DF2 made the structures and vibrations, from starts that learned potentials proposed, and r²SCAN+rVV10, optB88-vdW and RPBE are single points on those structures. optB88-vdW is close kin to rev-vdW-DF2, so their agreement shows little. RPBE has no dispersion, so it binds large fragments too weakly, to the slab and to each other. A star marks what is adsorbed. Energies are electronic, with no zero-point energy unless they say so. PET-MAD ran with D3 dispersion. The slab is Rh100, with its lowest 50 atoms held, in a cell of 1.57 nm² by 25 Å, with a dipole correction. Its k-mesh is 2×2 shifted for structures and 3×3 for energies, which are extrapolated from a Gaussian smearing of 0.2 eV. Each energy had a search for lower electronic states. rev-vdW-DF2's also tested for a magnet, and the other methods have spin only where it found one. In a bond or a structure the slab's atoms are marked (s) and the layer's (l), and z is from the slab's highest atom under the layer alone. Atoms count as bonded within 1.22 times the sum of their covalent radii plus 0.1 Å, and hollows of different stacking aren't told apart. Wavenumbers are with the slab held still, so by the reduced mass the stretch of a bond to one of its atoms is too low, by up to about half where that atom is much the lighter. The layer is held still too, so the stretch of a heavy atom's bond to one of its light atoms can be several times too low. The layer's copies are spectators, and whatever the equation names is added to them. Every structure has that same count, which stay whole on the slab but are arranged anew, and its energy is taken against the layer alone, as its own search arranged it, which needn't be the lowest way. What is added can squeeze the spectators into the rest of a small cell, which can cost more than on a wide face at this coverage. Only a metal atom that is added, bare or in a complex, may bond to spectators, and not if one of its ligands is their like. Any other bond to one counts as another species, and so as another step. Whether such a layer would form, or last at a process's temperature, isn't tested here. Each reactant and product is at its lowest found, in a cell of its own with the whole layer.", "the_layer_alone_in_rev-vdW-DF2": {"copies_by_their_bonds": {"C to 1 Rh (×5)": 3}}, "search": "The learned potential PET-MAD began 18 scans and 40 guesses with the bonds half made, tried tops in 112 further arrangements of the spectators, and refined the lowest. DFT tried 3 of its lowest paths, and a lower one may exist. Moves between sites, of the spectators too, are taken to be faster than the step.", "known_errors": ["Against 15 barriers of small molecules on Ru, Rh, Ir and NiAl, derived from measurements (three are those of functionals that match molecular beams, one of them RPBE), the mean absolute error was 0.41 eV (46% of the mean size) in rev-vdW-DF2, 0.50 (55%) in r²SCAN+rVV10, 0.35 (39%) in optB88-vdW and 0.16 (18%) in RPBE. On average rev-vdW-DF2 put the 7 from the gas 0.56 eV (77%) too low, the 5 splittings on the surface 0.29 eV (31%) too low and the 3 recombinations 0.28 eV (22%) too high. In rev-vdW-DF2, 29 differences between them of over 0.2 eV (0.87 on average) were 58% off, and 86% had the right sign. So rev-vdW-DF2 missed our pass mark (0.2 eV and 25%, with differences under 50% off and 85% right in sign). RPBE met it. Trends between faces are barely tested. No measured case had a halogen, a precursor or a large ligand, or was on Mo or a silicide.", "That check is of clean faces. Among spectators only two values were checked, water's binding among O on Ru and CO's barrier to burning among O on Rh (with 0.44 of a layer, against the measured 0.5), and the mean absolute error was 0.18 eV (20% of the mean size) in rev-vdW-DF2, 0.33 (37%) in r²SCAN+rVV10, 0.18 (21%) in optB88-vdW and 0.27 (30%) in RPBE. These are too few for a pass.", "A lower arrangement may exist. A fragment that is no step's reactant has seldom had such a start.", "Of 161 random states and tops on covered faces, a search twice as long from another seed found one lower by over 0.1 eV for 29 (18%), by 1.12 eV at most, and only a higher one for 25. It found one for 1 of the 2 that had none.", "In 14 random cases with no spin in the narrower cells, VASP's r²SCAN+rVV10 gave the saddles' heights over their two ends within 0.008 eV of this program's on average (1.0% of their mean size), and 0.04 eV at worst."], "outcome": "The top is a saddle that was converged on DFT's forces, with a negative curvature along its mode. DFT relaxations from its two sides gave the structures before and after it. Those could stop at 0.05 eV/Å, so either may be a shelf and no true minimum.", "top_above_the_reactants_eV": {"covered": {"rev-vdW-DF2": 0.36, "r²SCAN+rVV10": 0.37, "optB88-vdW": 0.35, "RPBE": 0.51, "range": "0.16 eV, 40% of their mean size (0.02 eV without RPBE)"}, "clean": {"rev-vdW-DF2": 0.39, "r²SCAN+rVV10": 0.39, "optB88-vdW": 0.4, "RPBE": 0.54}}, "top_above_the_free_molecule_eV": {"covered": {"rev-vdW-DF2": -0.79, "r²SCAN+rVV10": -0.98, "optB88-vdW": -0.83, "RPBE": 0.65, "range": "1.63 eV, 201% of their mean size (0.19 eV without RPBE)", "signs": "differ, but only by RPBE's"}, "clean": {"rev-vdW-DF2": -0.95, "r²SCAN+rVV10": -1.18, "optB88-vdW": -0.92, "RPBE": 0.22}}, "top_above_the_products_eV": {"covered": {"rev-vdW-DF2": 1.65, "r²SCAN+rVV10": 1.82, "optB88-vdW": 1.68, "RPBE": 1.75, "range": "0.17 eV, 10% of their mean size (0.17 eV without RPBE)"}, "clean": {"rev-vdW-DF2": 1.6, "r²SCAN+rVV10": 1.79, "optB88-vdW": 1.61, "RPBE": 1.55}}, "reaction_energy_eV": {"covered": {"rev-vdW-DF2": -1.29, "r²SCAN+rVV10": -1.45, "optB88-vdW": -1.33, "RPBE": -1.24, "range": "0.21 eV, 16% of their mean size (0.16 eV without RPBE)", "signs": "agree"}, "clean": {"rev-vdW-DF2": -1.21, "r²SCAN+rVV10": -1.4, "optB88-vdW": -1.21, "RPBE": -1.01}}, "rise_of_the_top_from_the_clean_face_eV": {"rev-vdW-DF2": 0.16, "r²SCAN+rVV10": 0.19, "optB88-vdW": 0.09, "RPBE": 0.43, "range": "0.34 eV, 156% of their mean size (0.10 eV without RPBE)", "signs": "agree"}, "rates": {"about": "By transition-state theory, at kT/h over the highest in free energy of the top and the two sides, with no tunnelling, diffusion or count of equivalent paths. Where two fragments meet, a constant is per site, and is to be multiplied by both coverages. The adsorbate's atoms vibrate harmonically on a rigid slab, with imaginary modes and those under 50 cm⁻¹ raised to that, which understates the entropy of what is loosely bound. They leave out the layer's own vibrations and the entropy of its arrangements.", "°C": [200, 300, 400], "forward": {"rev-vdW-DF2_zero_point_change_to_the_top_eV": -0.08, "rev-vdW-DF2_prefactor_over_the_top_at_300_°C_per_s": "5.4e+12", "log10_rate_constant_per_s": {"rev-vdW-DF2": [9.7, 10.3, 10.7], "r²SCAN+rVV10": [9.7, 10.3, 10.7], "optB88-vdW": [9.8, 10.4, 10.8], "RPBE": [8.1, 9.0, 9.6], "range": [1.7, 1.4, 1.2], "range_without_RPBE": [0.1, 0.1, 0.1]}}, "backward": {"rev-vdW-DF2_zero_point_change_to_the_top_eV": -0.06, "rev-vdW-DF2_prefactor_over_the_top_at_300_°C_per_s": "6.7e+12", "log10_rate_constant_per_s": {"rev-vdW-DF2": [-4.1, -1.1, 1.0], "r²SCAN+rVV10": [-5.9, -2.6, -0.3], "optB88-vdW": [-4.5, -1.4, 0.8], "RPBE": [-5.2, -2.0, 0.2], "range": [1.8, 1.5, 1.3], "range_without_RPBE": [1.8, 1.5, 1.3]}}, "from_the_gas": {"about": "Of an ideal gas that is trapped at every collision, and then either leaves or takes this step, on 15 sites a nm². It assumes a free way to where the path begins, which may be a ready hole in the layer, so the real chance may be orders of magnitude lower.", "collisions_per_site_and_s_at_10_Pa": [6500.0, 5900.0, 5400.0], "log10_chance_per_collision_if_the_way_in_is_free": {"rev-vdW-DF2": [0.0, 0.0, 0.0], "r²SCAN+rVV10": [0.0, 0.0, 0.0], "optB88-vdW": [0.0, 0.0, 0.0], "RPBE": [-10.0, -8.7, -7.8], "range": [10.0, 8.7, 7.8], "range_without_RPBE": [0.0, 0.0, 0.0]}}}, "in_rev-vdW-DF2": {"apart": {"CH3CH2I*": "I to 3 Rh", "C2H5*": "C to 1 Rh", "I*": "I to 3 Rh"}, "along_the_path": {"before": {"eV_against_the_top_on_the_structures_mesh": -0.37, "parting_C5–I8_Å": 2.29, "bonded": "I to 3 Rh"}, "top": {"eV_against_the_top_on_the_structures_mesh": 0.0, "parting_C5–I8_Å": 2.85, "bonded": "I to 3 Rh"}, "after": {"eV_against_the_top_on_the_structures_mesh": -1.47, "parting_C5–I8_Å": 3.62, "bonded": "C to 1 Rh; I to 3 Rh"}}, "at_the_top": {"bonds_to_the_slab_Å": {"I8–Rh(s)": [2.62, 2.64, 2.85]}, "own_bonds_Å": {"C1–H2": 1.12, "C1–H3": 1.1, "C1–H4": 1.11, "C1–C5": 1.48, "C5–H6": 1.1, "C5–H7": 1.09}, "bader_charge_e": -0.05, "bader_charges_e": {"C1": 0.02, "H2": 0.02, "H3": -0.01, "H4": 0.01, "C5": -0.13, "H6": 0.04, "H7": 0.02, "I8": -0.01}, "work_function_eV": {"the_layer_alone": 3.85, "with_it": 3.76}, "wavenumbers_cm-1": "284i 51 63 79 89 111 134 194 204 435 742 778 947 1043 1147 1325 1381 1392 1405 2699 2867 2920 2984 3088", "to_the_nearest_spectators_Å": ["I8–H(l) 3.21", "I8–H(l) 3.28", "I8–H(l) 3.53"], "structure_Å": "C1 0.00 0.00 3.13; H2 -0.44 0.47 2.21; H3 -0.80 -0.11 3.87; H4 0.73 0.74 3.51; C5 0.66 -1.29 2.80; H6 1.51 -1.27 2.10; H7 0.73 -2.07 3.56; I8 -1.59 -2.83 1.99; Rh(s) -3.22 -3.73 -0.17; Rh(s) -0.49 -3.76 -0.19; Rh(s) -1.87 -1.37 -0.19; H(l) -4.77 -2.71 2.43; H(l) -3.46 -5.49 2.44; H(l) 1.23 -4.91 2.45"}}, "notes": ["Some of the clean face's values are from a cell of another width.", "In RPBE the reactant lies above the free molecule at this structure, so barriers and rates from that state mean little there."], "doubts": ["The barrier to getting through the layer from the gas has no estimate here, and may be what limits this step."], "run_times": ["a search for a fragment's layers with the learned potential PET-MAD (191 atoms): 3,828 s on 16 vCPUs (AMD EPYC).", "anneals by molecular dynamics, and relaxations with a learned potential, and not DFT (139 atoms): 109 s on one shared H100.", "relaxations with a learned potential, and not DFT (139 atoms): 2 s on one shared H100.", "rev-vdW-DF2 relaxation of a slab in our DFT code, 4 runs (139 atoms): 261 to 433 s each on 16 vCPUs (AMD EPYC).", "a run of our DFT code that needed more memory (139 atoms): 1,418 s on 16 vCPUs (AMD EPYC).", "rev-vdW-DF2 single point on a slab in our DFT code, with a search for lower electronic states (139 atoms): 635 s on 32 vCPUs (AMD EPYC).", "a search for a fragment's poses with the learned potential PET-MAD (108 atoms): 525 s on 16 vCPUs (Intel Xeon).", "a search for a step's saddles with the learned potential PET-MAD, 2 runs (108 to 147 atoms): 1,770 to 2,615 s each on 16 vCPUs (AMD EPYC).", "a search for a fragment's poses among spectators with the learned potential PET-MAD (147 atoms): 664 s on 16 vCPUs (Intel Xeon).", "rev-vdW-DF2 search for a saddle and its ends in our DFT code, with the learned potential PET-MAD choosing the steps (147 atoms): 2,016 s on 16 vCPUs (AMD EPYC).", "rev-vdW-DF2 single point on a slab in our DFT code, with a search for lower electronic states, 3 runs (139 to 147 atoms): 92 to 1,833 s each on 16 vCPUs (AMD EPYC, Intel Xeon).", "r²SCAN+rVV10 single point on a slab in our DFT code, with a search for lower electronic states, 2 runs (139 to 147 atoms): 639 to 1,041 s each on 16 vCPUs (AMD EPYC, Intel Xeon).", "optB88-vdW single point on a slab in our DFT code, with a search for lower electronic states, 2 runs (139 to 147 atoms): 173 to 456 s each on 16 vCPUs (AMD EPYC, Intel Xeon).", "RPBE single point on a slab in our DFT code, with a search for lower electronic states, 2 runs (139 to 147 atoms): 115 to 117 s each on 16 vCPUs (AMD EPYC).", "rev-vdW-DF2 force constants of an adsorbate by finite differences in our DFT code, 2 runs (147 atoms): 926 to 1,081 s each on 16 vCPUs (AMD EPYC, Intel Xeon)."]}